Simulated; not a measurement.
{"formula": "ScPtSb", "space_group": "F-43m", "property": "vacancy", "of": {"defect": "Pt vacancy", "charge": 0}, "method": {"name": "r²SCAN supercell, relaxed in a fixed cell", "program": "dft", "known_error": "In 25 pure metals the vacancy's energy was 0.3 eV from the measured one on average and up to 1.1 eV off, and five vacancies other than O's in compounds with a gap were 0.2 to 1.1 eV too low; no alloy or metallic compound was checked, and of magnetic compounds only two oxides, whose O vacancies were 0.3 and 0.9 eV too high."}, "notes": ["It is in a supercell of 60 atoms that repeats every 11.9 Å.", "In the compound the chemical potential of Pt is at most its element's, and wherever it is lower, the vacancy costs less by as much.", "Only the neutral defect was calculated, though in a crystal with a gap a charged one may cost less.", "The values leave out spin–orbit coupling.", "The remaining notes are on the crystal's structure and ground state.", "With spin–orbit coupling a gap in r²SCAN is usually too narrow, so it needn't be nearer the real one than the gap without."], "caution": "The crystal's structure or ground state is in some doubt; see the notes after the results.", "structure": {"cell": {"a": 6.352}, "sites": [["Sc", "4a", 0, 0, 0], ["Pt", "4c", 0.25, 0.25, 0.25], ["Sb", "4b", 0.5, 0.5, 0.5]], "relaxed_in": "r²SCAN", "starting_structure": "a calculated one from the Materials Project"}, "values": {"formation_energy_with_its_atom_put_in_its_element_eV": 2.4, "the_same_with_no_atom_moved_eV": 2.65, "element_as": "fcc Pt (space group Fm-3m)", "change_of_net_moment_muB": 0.0}, "ground_state": {"method": "r²SCAN", "program": "dft", "energy_above_hull_meV_per_atom": 0, "magnetic_order": "none"}, "notes_on_the_results": {"notes": ["Relaxing moves the nearest atoms: 4 Sc by 0.13 Å inwards; 4 Sb by 0.04 Å inwards.", "The crystal's gap in r²SCAN is 0.75 eV, and the vacancy leaves no level deep in it, and no free electrons or holes. Its empty levels lie down to about 0.2 eV under the conduction band.", "A learned potential (PET-OMat) gave DFT its first guess, and found no other low minimum by pushing the atoms around this vacancy. Three further starting structures for DFT had a new bond or two between the vacancy's anions, or one anion moved into the empty site. Those gave no clearly lower form.", "The remaining notes are on the crystal's structure and ground state.", "Without spin–orbit coupling, a narrow gap in r²SCAN of a compound of Sb, Te, Hg or Tl can be too wide as well as too narrow."]}, "run_times": {"this_property": ["The learned potential PET-OMat, relaxations of a supercell with a vacancy (59 atoms, 1 defect position): 56 s on 16 vCPUs (AMD EPYC).", "r²SCAN relaxation in a fixed cell, 5 runs (2×2×2 k-mesh): from 14 s (59 atoms, 4 steps) to 1.7 min (59 atoms, 16 steps) on 16 vCPUs (AMD EPYC), summing to 3.9 min.", "r²SCAN single point, 9 runs (59 atoms): from 29 s to 64 s (both of those: 2×2×2 k-mesh, spin-polarised) on 16 vCPUs (AMD EPYC), summing to 7.2 min.", "r²SCAN single point, 3 runs: from 5 s (3 atoms, 160 k-points) to 38 s (59 atoms, 2×2×2 k-mesh) on 4 vCPUs (AMD EPYC), summing to 50 s.", "Together these used 3.3 vCPU-hours.", "Its runs, timed or not, include those on the perfect crystal, but not any shared ones behind its element's energy."]}}